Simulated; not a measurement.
{"formula": "Tl2InAlS4", "space_group": "Pmn2_1", "property": "one free layer's structure and bands, and the energy to peel it off the crystal", "method": {"name": "r²SCAN+rVV10, with HSE06 for the gap that is marked so", "program": "dft", "known_error": "In our tests its exfoliation energies lay within the wide scatter of measurements for three crystals and 35% under the one measurement for a fourth, the gaps of 11 monolayers were on average a fifth narrower than tunnelling spectra give on a substrate (which itself narrows them), and the ionisation energies of three dichalcogenides were within 0.15 eV of the usual values on a substrate, so that with the narrow gaps their affinities came out 0.4 to 0.6 eV too large, while wide-gap BN's ionisation energy was 1.5 eV too small. Those tests were all without HSE06."}, "notes": ["X lies along the layer's a, and Y along its b.", "The layer's other figures leave out spin–orbit coupling.", "The layer was relaxed with about 14 Å of vacuum between its images, keeping its symmetry, and wasn't tested for distortions or unstable vibrations. Its cell is converged to about 0.3% by its stress, with any steps made between relaxations in fixed cells.", "The space group and the ground state are the bulk crystal's, as are the sizes of the errors in the later notes, though their warnings about the method hold for the layer too.", "The remaining notes are on the crystal's structure and ground state.", "The gap in r²SCAN+rVV10 is typically 20 to 30% too narrow, by our tests."], "caution": "Some of these results are doubtful; see the notes after them.", "values": {"exfoliation_energy_meV_per_Å2": 14.8, "exfoliation_energy_meV_per_atom": 44, "exfoliation_energy_from_a_better_stacking_meV_per_Å2": 23.0, "layer_band_gap_eV": 2.36, "layer_gap_is_direct": null, "layer_least_direct_gap_eV": 2.43, "layer_least_direct_gap_at": "Γ", "layer_band_gap_hse06_eV": 2.86, "layer_band_gap_with_spin_orbit_eV": 2.28, "layer_ionisation_energy_eV": 5.49, "layer_electron_affinity_eV": 3.12, "layer_magnetic_order": "none", "layer_thickness_between_outermost_nuclei_Å": 6.42, "layer_strain_when_freed_percent": 0.2, "layer_spacing_in_the_crystal_Å": 9.3, "shortest_contact_between_layers_Å": 3.63}, "structure": {"free_layer": {"layer_group_in_its_standard_setting": "pm2_1n", "cell": {"a": 6.295, "b": 7.616, "gamma": 90.0}, "columns": ["element", "x", "y", "height_Å"], "atoms": [["Tl", 0.5243, 0.2399, -3.208], ["Tl", 0.5243, 0.7601, -3.208], ["Tl", 0.0243, 0.2601, 3.208], ["Tl", 0.0243, 0.7399, 3.208], ["In", 0.9748, 0.0, -1.085], ["In", 0.4748, 0.5, 1.085], ["Al", 0.9732, 0.5, -1.218], ["Al", 0.4732, 0.0, 1.218], ["S", 0.0674, 0.262, -2.42], ["S", 0.0674, 0.738, -2.42], ["S", 0.6125, 0.5, -1.206], ["S", 0.5795, 0.0, -0.932], ["S", 0.0795, 0.5, 0.932], ["S", 0.1125, 0.0, 1.206], ["S", 0.5674, 0.238, 2.42], ["S", 0.5674, 0.762, 2.42]], "relaxed_in": "r²SCAN+rVV10"}, "bulk_crystal": {"cell": {"a": 7.6, "b": 9.303, "c": 6.286}, "sites": [["Tl", "4b", 0.2358, 0.1505, 0], ["In", "2a", 0, 0.3873, 0.4466], ["Al", "2a", 0, 0.633, 0.9454], ["S", "2a", 0, 0.4029, 0.0519], ["S", "2a", 0, 0.6331, 0.5849], ["S", "4b", 0.2402, 0.7608, 0.0405]], "relaxed_in": "r²SCAN+rVV10", "starting_structure": "a calculated one from the Alexandria database"}}, "ground_state": {"method": "r²SCAN+rVV10", "program": "dft", "energy_above_hull_meV_per_atom": 68, "magnetic_order": "none"}, "notes_on_the_results": {"notes": ["By an estimate from runs of rigid layers, the crystal would gain 8.2 meV/Å² by sliding its layers to another stacking.", "The layer's gap comes out indirect, with its valence top at X and its conduction bottom at Γ, but by under 0.1 eV, too little for the method to settle.", "In HSE06, by the DFT code, at the same positions and without spin–orbit coupling, the layer's gap is 2.86 eV, direct or nearly so. The crystal's gap in HSE06 is 2.03 eV.", "In the DFT code's r²SCAN+rVV10, the layer's gap is 2.28 eV with spin–orbit coupling and 2.36 eV without.", "The shortest contact between the crystal's layers is Tl–S, which may be partly a chemical bond, unlike those in the van der Waals crystals of our tests."]}, "run_times": {"this_property": ["r²SCAN+rVV10 single point, 14 runs (16 atoms): from 8 s to 45 s (both of those: 36 k-points) on 4 vCPUs, summing to 6.0 min.", "r²SCAN+rVV10 single point, 22 runs (16 atoms, 36 k-points): 4 to 17 s each on 16 vCPUs, summing to 3.7 min.", "r²SCAN+rVV10 relaxation in a fixed cell, 4 runs (16 atoms, 12 k-points, cell with vacuum): from 8 s to 26 s (both of those: 5 steps) on 16 vCPUs, summing to 67 s.", "r²SCAN+rVV10 single point with band energies, 12 runs (16 atoms, 12 k-points, cell with vacuum): from 7 s (bands at 12 k-points) to 42 s (bands at 51 k-points) on 16 vCPUs, summing to 3.0 min.", "HSE06 single point with band energies (16 atoms, 8 k-points, bands at 2 k-points, cell with vacuum): 34 s on 32 vCPUs (Intel Xeon).", "HSE06 single point (16 atoms, 24 k-points): 32 s on 16 vCPUs (Intel Xeon).", "r²SCAN+rVV10+SOC single point with band energies (16 atoms, 8 k-points, bands at 14 k-points, cell with vacuum): 18 s on 16 vCPUs (AMD EPYC).", "Together these used 3.0 vCPU-hours."]}}